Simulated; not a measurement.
{"formula": "Na2IrF6", "space_group": "P4_2/mnm", "property": "refractive index and optical absorption", "method": {"name": "r²SCAN by independent particles, moved to HSE06's gap, without excitons, local fields, phonons or spin–orbit coupling", "program": "dft", "known_error": "We have no test on magnets, and in our tests on 54 other crystals with direct gaps over 1.2 eV, it missed the refractive index measured below the gap by 3% on average."}, "notes": ["Spin–orbit coupling, which is left out, may change the gap and this spectrum.", "The onsets share the error of HSE06's gap. In our one test on a magnet of a 4d or 5d metal HSE06's gap was about 2 eV wider than the measured one, and in 44 magnetic insulators of 3d metals it missed by 0.7 eV on average.", "The remaining notes are on the crystal's structure and ground state.", "The magnetic orders were compared without spin–orbit coupling, which is strong on Ir, and can change which is lowest.", "r²SCAN can choose the wrong magnetic order, or give one to a crystal that really has none."], "caution": "Some of these results are doubtful; see the notes after them.", "values": {"refractive_index_at_long_wavelengths": 1.52, "electronic_permittivity": 2.32, "refractive_index_at_589_nm": 1.57, "refractive_index_at_589_nm_by_polarisation": {"across c": 1.56, "along c": 1.6}, "birefringence_at_long_wavelengths": 0.025, "birefringence_at_589_nm": 0.046, "abbe_number": null, "onset_of_direct_absorption_at_1_per_μm_eV": 2.21, "onset_above_band_gap_eV": 0.11, "onset_of_direct_absorption_at_10_per_μm_eV": 5.7, "direct_absorption_at_589_nm_per_μm": 0.042, "efficiency_of_an_ideal_solar_cell_0.5_μm_thick_by_direct_absorption_percent": 5.6}, "structure": {"cell": {"a": 4.983, "c": 10.082}, "sites": [["Na", "4e", 0, 0, 0.3338], ["Ir", "2a", 0, 0, 0], ["F", "4f", 0.2735, 0.2735, 0], ["F", "8j", 0.3155, 0.3155, 0.3549]], "relaxed_in": "r²SCAN", "starting_structure": "a calculated one from the Open Quantum Materials Database"}, "ground_state": {"method": "r²SCAN", "program": "dft", "energy_above_hull_meV_per_atom": 0, "magnetic_order": "ferromagnetic", "kind_of_order_is_decided_in_this_method": false}, "notes_on_the_results": {"notes": ["Every transition is moved up by 1.62 eV, which makes the least direct gap 2.10 eV, as in HSE06. That is also its band gap.", "The transition across r²SCAN's least direct gap, at Γ, is forbidden or nearly so: its Kane energy 2|p|²/m is under 0.01 eV. No transition at that point up to 3.0 eV higher has a mean Kane energy of 1 eV.", "Some polarisation reaches 1 per μm at 2.19 eV, and each has done so by 2.38 eV. But they don't all reach it at once until 5.21 eV. By axis, it is first reached at 2.38 eV across c and 2.19 eV along c.", "Up to 9 eV, the mean ε₂, smoothed by 0.1 eV, has peaks of 2.4 at 5.9 eV and 0.15 at 7.1 eV.", "Light of 589 nm lies above the direct gap, so the index there is the real part of a complex one, which we haven't tested and which can change fast with the wavelength. The mean index doesn't rise from 656 nm to 486, where it is 1.55 and 1.51, so it has no Abbe number.", "Sunlight (AM1.5G) offers 12.4 mA/cm² above the band gap of 2.10 eV, of which a film 500 nm thick on a mirror, with no reflection at its front, absorbs 3.4. With only the radiative loss of a perfect absorber with that gap, a film's efficiency would be 5.6%. That is as uncertain as the absorption near the edge.", "The shift exceeds the gap that it corrects, so the strength of the absorption near the edge is uncertain. Where that absorption is strong, the index is uncertain too, even at long wavelengths. In a magnet one shift for all transitions is crude, and those within an ion's own shell, which colour many such crystals, are missing. If p, d or f levels of Ir form a band edge, spin–orbit coupling mixes them, which can brighten a weak or forbidden transition, though not one that parity forbids, and can shrink the spread between polarisations.", "The remaining notes are on the crystal's structure and ground state.", "The magnetic order is undecided, since the lowest states are too close to rank with confidence.", "Without a U, the gap in r²SCAN of a compound with moments on an open d shell can be several times too narrow."]}, "run_times": {"this_property": ["HSE06 single point with band energies (18 atoms, 36 k-points, bands at 3 k-points, spin-polarised): 34 s on 16 vCPUs (AMD EPYC).", "r²SCAN single point with independent-particle optics (18 atoms, 144 k-points, 142 bands, k·p interpolation between the k-points, spin-polarised): 1.9 min on 4 vCPUs (AMD EPYC).", "r²SCAN single point with independent-particle optics (18 atoms, 144 k-points, 1 k-point for the optics, 32 empty bands, spin-polarised): 64 s on 4 vCPUs (AMD EPYC).", "Together these used 21 vCPU-minutes."]}}